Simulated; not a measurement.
{"formula": "Ba2Zn3In5", "space_group": "P-4m2", "property": "plasma frequency and Fermi velocity", "method": {"name": "r²SCAN", "program": "The DFT code and BoltzTraP2 26.3.1", "known_error": "In our tests on 28 metals, its plasma frequencies missed the measured ones by 13% in the median and were mostly too high, most of all in the magnets Fe and FeSn, at 1.7 and 2.6 times the measured."}, "notes": ["BoltzTraP2 interpolated the bands from 495 irreducible k-points. The sums over the Fermi surface are at 300 K, without spin–orbit coupling. The plasma frequency is Drude's, unscreened. All electrons are taken to have one mean free path λ, which isn't calculated. Correlations that make electrons heavier are left out."], "structure": {"cell": {"a": 4.782, "c": 11.678}, "sites": [["Ba", "2g", 0, 0.5, 0.236], ["Zn", "1a", 0, 0, 0], ["Zn", "2g", 0, 0.5, 0.8867], ["In", "1b", 0.5, 0.5, 0], ["In", "1c", 0.5, 0.5, 0.5], ["In", "1d", 0, 0, 0.5], ["In", "2g", 0, 0.5, 0.6545]], "relaxed_in": "r²SCAN", "starting_structure": "a calculated one from the Alexandria database"}, "values": {"plasma_frequency_eV": 4.5, "rms_fermi_velocity_1e5_m_per_s": 7.24, "resistivity_times_mean_free_path_1e-16_ohm_m2": 18.9, "lowest_plasma_frequency_eV": 3.7, "highest_plasma_frequency_eV": 4.85, "resistivity_times_mean_free_path_along_best_axis_1e-16_ohm_m2": 15.8, "resistivity_times_mean_free_path_along_worst_axis_1e-16_ohm_m2": 31.1}, "ground_state": {"method": "r²SCAN", "program": "dft", "energy_above_hull_meV_per_atom": 56, "magnetic_order": "none"}, "notes_on_the_results": {"notes": ["The plasma frequency is 4.85 eV in the ab plane and 3.70 along c, with a root mean square of 4.50. On their own k-mesh, these sums have 0.39 states per eV and atom at the Fermi level.", "The resistivity times λ is 15.8 × 10⁻¹⁶ Ω m² in the ab plane and 31.1 along c, with a harmonic mean of 18.9.", "The remaining notes are on the crystal's structure and ground state.", "Another structure of this formula, one from Alexandria in space group Ibam, lies 31 meV per atom below the crystal."]}, "run_times": {"this_property": ["r²SCAN single point with band energies (10 atoms, 192 k-points, bands at 40 k-points): 26 s on 4 vCPUs (AMD EPYC).", "r²SCAN single point with band energies, 6 runs (10 atoms, 192 k-points): from 12 s (bands at 90 k-points) to 65 s (bands at 320 k-points) on 16 vCPUs, summing to 2.9 min.", "BoltzTraP2, band interpolation and Boltzmann transport, 4 runs (10 atoms, 5 bands): from 5 s (40 irreducible k-points) to 8 s (495 irreducible k-points) on 4 vCPUs (AMD EPYC), summing to 25 s.", "Together these used 50 vCPU-minutes."]}}